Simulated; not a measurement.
{"formula": "Ti8AlC4", "space_group": "I4/m", "property": "electron–phonon coupling and superconductivity", "method": {"name": "Harmonic phonons and their coupling to the electrons by linear response in r²SCAN, without spin–orbit coupling, and then the isotropic Eliashberg equations, with an assumed μ* of 0.13, the conventional value (arXiv:cond-mat/9604124), which we take at the phonons' root mean square energy", "program": "dft", "known_error": "In our tests on 39 superconductors it gave 0.3 to 5.5 times the measured transition temperature, and typically 1.3 times, on 20 its λ was typically 1.5 times the value inferred from experiment, and a few metals that hardly superconduct, or don't, got transitions of up to 12 K."}, "notes": ["The mesh of phonons stands for a supercell 18 Å wide. The electrons' smearing of 0.4 eV, with which the phonons were calculated, can hide a weak charge-density wave. For the sums over the Fermi surface, the phonons and their coupling were interpolated onto a much denser mesh.", "A transition temperature of zero means that none was found down to 0.1 K.", "Our own script gets the gap at 0 K, which is Δ and not 2Δ, from the isotropic transition by Mitrović's fit, the coherence length from that gap, and the penetration depth from λ and the plasma energy, as means over directions for a crystal without defects."], "caution": "Some of these results are doubtful; see the notes after them.", "values": {"electron_phonon_coupling_lambda": 0.36, "lambda_by_the_element_that_moves": {"Ti": 0.26, "Al": 0.03, "C": 0.06}, "three_lowest_branches_share_of_lambda_percent": 15, "most_strongly_coupled_share_of_the_zone_that_gives_half_of_lambda_percent": 47, "superconducting_temperature_K": 0.2, "superconducting_temperature_at_other_mu_star_K": {"0.10": 0.62, "0.16": 0}, "superconducting_temperature_anisotropic_K": 0.22, "superconducting_temperature_by_mcmillans_formula_K": 0.23, "superconducting_temperature_by_allen_and_dynes_formula_K": 0.23, "superconducting_gap_meV": 0.03, "london_penetration_depth_nm": 85, "coherence_length_nm": 1300, "sommerfeld_coefficient_with_phonon_enhancement_mJ_per_K2_per_mol_of_formula_units": 24, "states_of_both_spins_at_fermi_level_per_eV_per_atom": 0.59, "plasma_energy_eV": 2.7, "root_mean_square_fermi_speed_1e6_m_per_s": 0.25, "coupling_weighted_logarithmic_mean_phonon_energy_meV": 31, "coupling_weighted_root_mean_square_phonon_energy_meV": 39, "lambda_times_mean_square_phonon_energy_meV2": 550, "phonon_energy_below_which_half_of_lambda_lies_meV": 30, "highest_phonon_energy_meV": 84}, "structure": {"cell": {"a": 10.59, "c": 3.114}, "sites": [["Ti", "8h", 0.0417, 0.3416, 0], ["Ti", "8h", 0.3113, 0.3517, 0], ["Al", "2a", 0, 0, 0], ["C", "8h", 0.1548, 0.6764, 0]], "relaxed_in": "r²SCAN", "starting_structure": "a calculated one from the Alexandria database"}, "ground_state": {"method": "r²SCAN", "program": "dft", "energy_above_hull_meV_per_atom": 34, "magnetic_order": "none"}, "notes_on_the_results": {"notes": ["The anisotropic transition temperature is from equations that let the gap vary over the Fermi surface, and follow the density of states away from the Fermi level. At a quarter of that temperature, the middle 90% of the states at the Fermi level have gaps of 0.028 to 0.041 meV, a spread of 37% of their mean. With a transition under 1 K, that spread is unsure, and isn't among the values.", "With an eighth of the points on the mesh for the Fermi surface, λ comes out within 1%, and the transition within 0.1 K. The full mesh's density of states is within 3% of the converged one. The phonons' own mesh wasn't refined."]}, "run_times": {"this_property": ["r²SCAN single point (13 atoms, 81 k-points): 8 s on 4 vCPUs (Intel Xeon).", "r²SCAN single point (13 atoms, 625 k-points): 8 s on 16 vCPUs (Intel Xeon).", "r²SCAN relaxation (13 atoms, 324 k-points, 2 steps): 7 s on 16 vCPUs (Intel Xeon).", "r²SCAN DFPT electron–phonon coupling with its ground state, Boltzmann resistivity and Eliashberg equations (13 atoms, 192 k-points, 24-point q-mesh, 3,000-point fine k- and q-mesh): 26 min on 60 vCPUs (Intel Xeon).", "Together these used 26 vCPU-hours."]}}